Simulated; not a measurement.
{"formula": "Zr3Ta2C5", "space_group": "R-3m", "property": "vacancy", "of": {"defect": "Ta vacancy", "ends_as": "Zr on Ta's site beside a vacancy of Zr", "charge": 0}, "method": {"name": "r²SCAN supercell, relaxed in a fixed cell", "program": "dft", "known_error": "In 25 pure metals the vacancy's energy was 0.3 eV from the measured one on average and up to 1.1 eV off; no alloy or metallic compound was checked, and of magnetic compounds only two oxides, whose O vacancies were 0.3 and 0.9 eV too high."}, "notes": ["It is in a supercell of 90 atoms that repeats every 9.7 Å.", "In the compound the chemical potential of Ta is at most its element's, and wherever it is lower, the vacancy costs less by as much.", "The values leave out spin–orbit coupling."], "caution": "Some of these results are doubtful; see the notes after them.", "structure": {"cell": {"a": 3.25, "c": 39.999}, "sites": [["Zr", "3a", 0, 0, 0], ["Zr", "6c", 0, 0, 0.2008], ["Ta", "6c", 0, 0, 0.3995], ["C", "3b", 0, 0, 0.5], ["C", "6c", 0, 0, 0.0972], ["C", "6c", 0, 0, 0.2984]], "relaxed_in": "r²SCAN", "starting_structure": "a calculated one, made by putting other elements into a structure from the Materials Project or the Crystallography Open Database and relaxing it with the learned potential PET-OMat"}, "values": {"formation_energy_with_its_atom_put_in_its_element_eV": 5.74, "the_same_with_no_atom_moved_eV": 7.45, "element_as": "bcc Ta (space group Im-3m)", "change_of_net_moment_muB": 0.0}, "ground_state": {"method": "r²SCAN", "program": "dft", "energy_above_hull_meV_per_atom": 6, "magnetic_order": "none"}, "notes_on_the_results": {"notes": ["The energy with no atom moved is rough, since it adds the gain by relaxing as found on the relaxation's coarser k-points.", "Relaxing moves the nearest atoms: 6 C by 0.05 Å outwards. One Zr atom moves into the empty site and leaves its own, so the defect is an antisite beside a vacancy of Zr. The distances that shorten by 0.4 Å or more, to under 3.6 Å, are 1 C–Zr from 3.89 to 2.30 Å, 1 C–Zr from 4.00 to 2.31 Å, 2 C–Zr from 5.07 to 2.35 Å, 2 Zr–Zr from 5.62 to 3.28 Å, 2 Ta–Zr from 4.59 to 3.25 Å, 1 Zr–Zr from 6.50 to 3.30 Å and 2 more, which may include new bonds.", "The final run's finer k-points raised the vacancy's energy by 0.15 eV, which is included. A learned potential (PET-OMat) gave DFT its first guess, and found no other low minimum by pushing the atoms around this vacancy. Two further starting structures for DFT had two opposite C inside the vacancy as a dimer, which published calculations find lowest in rock-salt carbides of Ti, Zr, Hf and V, though not of Nb or Ta (Smirnova et al., arXiv:2310.04841). Those gave no lower form. The potential also relaxed nearby atoms of other elements into the empty site. Only its lowest result was a further starting structure for DFT, with one Zr moved in from 3.2 Å away. That led to the lowest form. No run began with a new bond between the anions around the site that the Zr left, which might lower the form with the moved Zr. A form with the site still empty could persist behind a barrier, which wasn't calculated. Such a search can miss a still lower form. Also relaxed: the same site from its first guess, 0.68 eV higher (its largest move is C's 0.11 Å); the same site from a starting structure with a dimer, 2.84 eV higher (its largest move is C's 2.47 Å and its shortest new contact is C–C at 1.50 Å); the same site from a starting structure with a dimer, 2.95 eV higher (its largest move is C's 2.40 Å and its shortest new contact is C–C at 1.51 Å). Part of that comparison is only on the relaxation's coarser k-points."]}, "run_times": {"this_property": ["The learned potential PET-OMat, relaxations of a supercell with a vacancy (89 atoms, 1 defect position): 46 s on 16 vCPUs (AMD EPYC).", "r²SCAN relaxation in a fixed cell, 3 runs (89 atoms, 18 k-points): from 60 s (5 steps) to 69 s (6 steps) on 16 vCPUs (AMD EPYC), summing to 3.3 min.", "r²SCAN single point, 8 runs (89 atoms): from 48 s (18 k-points) to 3.7 min (144 k-points) on 16 vCPUs (AMD EPYC), summing to 13 min.", "r²SCAN single point, 2 runs (10 atoms): 9 s (162 k-points) and 32 s (1,296 k-points) on 4 vCPUs (AMD EPYC).", "r²SCAN relaxation in a fixed cell, 2 runs (18 k-points): 77 s (90 atoms, 5 steps) and 2.7 min (89 atoms, 4 steps) on 16 vCPUs (Intel Xeon).", "r²SCAN single point, 2 runs (89 atoms, 18 k-points, spin-polarised): 8.5 to 22 min each on 4 vCPUs (Intel Xeon).", "r²SCAN single point (89 atoms, 144 k-points): 11 min on 16 vCPUs (Intel Xeon).", "Together these used 11 vCPU-hours.", "Its runs, timed or not, include those on the perfect crystal, but not any shared ones behind its element's energy.", "Besides those, the learned potential PET-OMat, relaxations with an atom of another element moved into the empty site: 11 min on 16 vCPUs (Intel Xeon), for 64 vacancies at once."]}}